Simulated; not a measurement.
{"reaction": "ZrF2(OH)2 → ZrF2(OH) + OH", "what": "Loss of OH from difluorodihydroxozirconium as a radical, in the gas", "ligands": {"OH": "hydroxo"}, "about": "Each species is calculated as one uncharged molecule in vacuum, in its lowest form found, whatever its form in a real solid, liquid or vapour. Molecules are chosen to fill series, and some have never been made.", "series": ["Loss of OH from MF2(OH)2 as a radical, in the gas", "Loss of OH from Zr(OH)2Z2 as a radical, in the gas", "Loss of OH from Zr(OH)ₙF₄₋ₙ as a radical, in the gas"], "method": {"program": "The DFT code, in Gaussian basis sets, with all electrons and scalar relativity (X2C).", "structures": "Shapes, conformers and spins were searched with the learned potential OrbMol-v2. The lowest few of each spin were then relaxed in PBE0-D3(BJ), which also gave the harmonic vibrations. That used x2c-TZVPPall on C and H, and the energies' basis on other atoms.", "energies": "Single points on those structures, each with a search for lower electronic states, in x2c-TZVPPall (quadruple zeta from K on) with added diffuse functions, and with no counterpoise correction. Open shells are unrestricted, and so is a singlet where that lowers it. Each species has the spin that is lowest in ωB97M-V, which is the main method. ωB97M(2) is a double hybrid. Its second-order term can fail badly for a partly filled d shell, above all in the first row.", "CCSD(T)": "On restricted Hartree–Fock orbitals, in x2c-TZVPPall, plus MP2's change on going to x2c-QZVPPall with added diffuse functions. Hf to Hg instead have cc-pwCVTZ-PP and cc-pwCVQZ-PP, with core potentials. The valence is correlated, with any shells just under it, and the rest is frozen. It isn't extrapolated to a complete basis.", "thermal_terms": "An ideal gas at 1 bar, of rigid rotors with PBE0-D3(BJ)'s unscaled harmonic vibrations. The entropy of modes under about 100 cm⁻¹ is damped by Grimme's formula. Only one conformer counts, so entropies and free energies of floppy molecules are rough. All the methods share these terms, and the spin–orbit shift.", "charges_and_bond_orders": "Intrinsic charges and spin populations come from the DFT code's own form of intrinsic atomic orbitals, and bond orders are Wiberg–Mayer indices in similar orbitals.", "spin_orbit_coupling": "Its shift is that of self-consistent two-component PBE0, in a triple-zeta basis with spin–orbit core potentials on heavy atoms. A light degenerate radical has its first-order lowering instead, and a free F, Cl or Br atom has its hydride's shift plus that lowering (an atom's from the DFT code's built-in PBE atom)."}, "check_against_measurements": "This reaction counts as unchecked, as the check had too few cases like it. On 30 measured transition metals' bond enthalpies (nearly all to F, Cl or methyl, and none of them to Zr or Hf), ωB97M-V is off by a mean of 18 kJ/mol (4.8%), and passes the marks that were set beforehand.", "check_of_the_search": "Of 139 random reactions that were searched again, with 2.5 times the effort and other random starts, 0 of 263 species and 2 of 32 saddles came out over 4 kJ/mol lower. The largest fall in a barrier was 41 kJ/mol (13%). The reaction enthalpies moved by a mean of 0.1 kJ/mol (0.04%). That leaves out 1 whose repeat hadn't ended.", "products_less_reactants": {"enthalpy_at_298_K_kJ_per_mol": {"ωB97M-V": 533.3, "PBE0-D3(BJ)": 518.5, "r²SCAN-D4": 520.6, "ωB97M(2)": 532.8, "CCSD(T)": 533.7}, "agreement": "The 5 values agree on its sign. They span 15 kJ/mol, or 3% of ωB97M-V's.", "its_parts_kJ_per_mol": {"ωB97M-V electronic energy": 541.6, "spin–orbit shift": -0.9, "PBE0-D3(BJ) zero-point energy": -10.3, "heating to 298 K": 2.9}, "PBE0-D3(BJ)_entropy_at_298_K_J_per_mol_K": 146, "ωB97M-V_Gibbs_energy_at_1_bar_kJ_per_mol": {"298 K": 490, "500 K": 461, "700 K": 434}, "D3(BJ)_dispersion's_part_of_PBE0's_value_kJ_per_mol": 3.4}, "the_broken_bond_in_PBE0-D3(BJ)": {"ligand": "OH", "distances_Å": {"Zr–O": 1.908}, "bond_order": 1.03, "relaxed_force_constant_N_per_m": 378, "ligand's_intrinsic_charge_e": -0.39, "ligand's_Bader_charge_e": -0.65, "electronic_energy_to_part_the_unrelaxed_fragments_kJ_per_mol": 553, "their_relaxation_afterwards_kJ_per_mol": {"the rest": -26, "the ligand": -1}}, "ceilings_on_the_rate": {"method": "A rough ceiling, as no path was searched: the equilibrium constant, times the rate at which the two products would rejoin if every collision of hard spheres 5 Å across did so, and at most kT/h. A barrier to rejoining, a change of spin or the need to line up makes the real rate lower, perhaps by powers of ten. It's the forward rate alone, in the high-pressure limit, so a small molecule at a reactor's pressure can be far slower, and a surface far faster. The rates aren't checked against measurements, and an error of 10 kJ/mol changes one 8-fold at 300 °C. The methods share their entropies, whose error can be tenfold too, and isn't in the spread.", "200 °C": {"log10_of_the_rate_per_s": {"ωB97M-V": -41.3, "PBE0-D3(BJ)": -39.7, "r²SCAN-D4": -39.9, "ωB97M(2)": -41.3, "CCSD(T)": -41.4}, "spread_across_methods_in_powers_of_ten": 1.7, "in_ωB97M-V": {"set_by": "the products' parting", "ΔH_kJ_per_mol": 532, "log10_of_the_prefactor_of_exp(−ΔH/RT)_per_s": 17.4}}, "300 °C": {"log10_of_the_rate_per_s": {"ωB97M-V": -31.2, "PBE0-D3(BJ)": -29.8, "r²SCAN-D4": -30.0, "ωB97M(2)": -31.1, "CCSD(T)": -31.2}, "spread_across_methods_in_powers_of_ten": 1.4, "in_ωB97M-V": {"set_by": "the products' parting", "ΔH_kJ_per_mol": 531, "log10_of_the_prefactor_of_exp(−ΔH/RT)_per_s": 17.2}}, "400 °C": {"log10_of_the_rate_per_s": {"ωB97M-V": -24.0, "PBE0-D3(BJ)": -22.9, "r²SCAN-D4": -23.0, "ωB97M(2)": -24.0, "CCSD(T)": -24.1}, "spread_across_methods_in_powers_of_ten": 1.2, "in_ωB97M-V": {"set_by": "the products' parting", "ΔH_kJ_per_mol": 530, "log10_of_the_prefactor_of_exp(−ΔH/RT)_per_s": 17.1}}}, "species": [{"species": "ZrF2(OH)2", "name": "difluorodihydroxozirconium", "formula": "H2F2O2Zr", "spin": "singlet", "starts_relaxed": {"by the learned potential": 32, "by DFT, until clearly higher": 3}, "in_PBE0-D3(BJ)": {"bonds_to_the_centre": [{"ligand": "F", "count": 2, "distances_Å": {"Zr–F": 1.909}, "bond_order": 0.8, "relaxed_force_constant_N_per_m": 377, "ligand's_intrinsic_charge_e": -0.52}, {"ligand": "OH", "count": 2, "distances_Å": {"Zr–O": 1.908}, "bond_order": 1.03, "relaxed_force_constant_N_per_m": 378, "ligand's_intrinsic_charge_e": -0.39}], "angles_degrees": {"F–Zr–F": [109], "F–Zr–O": [109], "O–Zr–O": [112]}, "centre's_charge_e": {"intrinsic": 1.82, "Bader": 2.74}, "dipole_moment_D": 3.35, "highest_filled_level_eV": -9.67, "orbital_gap_eV": 9.04, "zero_point_energy_kJ_per_mol": 74.4, "entropy_at_298_K_J_per_mol_K": 373, "strongest_harmonic_infrared_bands_[cm⁻¹,km/mol]": [[124, 171], [221, 245], [652, 338], [719, 257], [4017, 502]], "atoms_Å": "Zr 0.000 0.000 0.000; F 1.899 -0.083 -0.177; F -0.519 1.805 0.341; O -0.535 -1.088 1.473; H -0.883 -1.716 2.096; O -0.804 -0.583 -1.629; H -1.276 -0.986 -2.350"}}, {"species": "ZrF2(OH)", "name": "difluoro(hydroxo)zirconium", "formula": "HF2OZr", "spin": "doublet", "⟨S²⟩_in_ωB97M-V": 0.751, "starts_relaxed": {"by the learned potential": 24, "by DFT, until clearly higher": 5}, "in_PBE0-D3(BJ)": {"bonds_to_the_centre": [{"ligand": "F", "count": 2, "distances_Å": {"Zr–F": 1.91}, "bond_order": 0.81, "relaxed_force_constant_N_per_m": 372, "ligand's_intrinsic_charge_e": -0.52}, {"ligand": "OH", "count": 1, "distances_Å": {"Zr–O": 1.905}, "bond_order": 1.07, "relaxed_force_constant_N_per_m": 422, "ligand's_intrinsic_charge_e": -0.38}], "angles_degrees": {"F–Zr–F": [120], "F–Zr–O": [120]}, "centre's_charge_e": {"intrinsic": 1.43, "Bader": 2.15}, "centre's_intrinsic_spin_population": 1.03, "dipole_moment_D": 2.47, "highest_filled_level_eV": -5.39, "orbital_gap_eV": 3.49, "zero_point_energy_kJ_per_mol": 41.5, "entropy_at_298_K_J_per_mol_K": 335, "strongest_harmonic_infrared_bands_[cm⁻¹,km/mol]": [[200, 91], [378, 97], [658, 193], [722, 186], [4006, 244]], "atoms_Å": "Zr 0.000 0.000 0.000; F 0.314 0.348 -1.852; F 0.212 1.395 1.288; O -0.529 -1.741 0.563; H -0.794 -2.610 0.846"}}, {"species": "OH", "name": "hydroxyl radical", "formula": "HO", "smiles": "[OH]", "spin": "doublet", "⟨S²⟩_in_ωB97M-V": 0.753}], "run_times": ["search over shapes, conformers and spins, with the learned potential OrbMol-v2, 3 runs (2 to 7 atoms): 14 to 29 s each on 4 vCPUs (AMD EPYC, Intel Xeon).", "PBE0-D3(BJ) relaxations and vibrations, in the DFT code, 3 runs (2 to 7 atoms): 5 to 504 s each on 4 vCPUs (AMD EPYC).", "single points in four functionals, with PBE0's charges and bond orders, in the DFT code, 3 runs (2 to 7 atoms): 8 to 101 s each on 4 vCPUs (AMD EPYC).", "PBE0 single points without and with spin–orbit coupling, in the DFT code, 3 runs (2 to 7 atoms): 4 to 39 s each on 4 vCPUs (AMD EPYC).", "CCSD(T) in a triple-zeta basis, and MP2 in a quadruple-zeta one, in the DFT code, 2 runs (5 to 7 atoms): 37 to 86 s each on 8 vCPUs (AMD EPYC).", "CCSD(T) in a triple-zeta basis, and MP2 in a quadruple-zeta one, in the DFT code (2 atoms): 3 s on 4 vCPUs (AMD EPYC).", "PBE0-D3(BJ) single points of the two unrelaxed fragments, in the DFT code (5 atoms): 10 s on 4 vCPUs (AMD EPYC)."]}